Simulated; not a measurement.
{"formula": "CuInW2O8", "space_group": "C2/c", "property": "point defect", "of": {"defect": "Cu on In's site"}, "method": {"name": "HSE06 supercell at one k-point, with the atoms held where r²SCAN left them after a search in PBEsol, and corrected for its size", "program": "VASP 6.6.1, with our DFT code for the band gap and the permittivities, and pydefect 0.10.1 for the correction", "known_error": "This sort of defect wasn't checked systematically, but donors' levels deeper than 0.1 eV were 0.3 eV from measured ones on average, and anion vacancies' 0.5 eV; it binds localised holes less deeply than our study in r²SCAN, by up to 2 eV in the widest gaps."}, "notes": ["Charges from 0 to −4 were calculated, in a supercell of 96 atoms whose images lie 9.9 Å apart. There, at one mean-value k-point, away from Γ, VASP relaxed 15 defect structures with PBEsol, and then, with r²SCAN, the best at each charge that the defect held. A relaxation stops, often at its first step in the second functional, once it is predicted to gain under 4 meV more in the first or 8 meV in the second, and that gain is counted. One that runs out of steps may have up to 50 meV left. The size correction (after Kumagai and Oba) uses a static permittivity of 14 to 22 by axis.", "Where Cu has a partly filled d or f shell, its levels are less sure, since its structures and spins come from semilocal functionals, and a hybrid too can misplace such a shell.", "Each charge's spin was chosen at a k-point that splits degenerate levels, and in PBEsol unless another came close there, so a higher one may be the true one. Only the nearest neighbours are listed, so longer bonds may be left out.", "The remaining notes are on the crystal's structure and ground state.", "r²SCAN puts Cu's and Ag's filled d levels too high, so such a compound's gap is typically 0.8 to 1.5 eV too narrow, and can close."], "caution": "Some of these results are doubtful; see the notes after them.", "values": {"host_band_gap_eV": 1.68, "stable_charges": [0, -1, -2], "further_charges_may_be_stable": true, "transition_levels": [{"charges": "0/-1", "above_valence_band_eV": null, "below_conduction_band_eV": null}, {"charges": "-1/-2", "above_valence_band_eV": 0.9, "below_conduction_band_eV": 0.78}]}, "structure": {"cell": {"a": 9.583, "b": 11.667, "c": 4.97, "beta": 91.46}, "sites": [["Cu", "4e", 0, 0.1554, 0.25], ["In", "4e", 0, 0.6619, 0.25], ["W", "8f", 0.2412, 0.0883, 0.7474], ["O", "8f", 0.1187, 0.1877, 0.5963], ["O", "8f", 0.1292, 0.3178, 0.1024], ["O", "8f", 0.1454, 0.4474, 0.5618], ["O", "8f", 0.1419, 0.0502, 0.0563]], "relaxed_in": "r²SCAN", "starting_structure": "a measured one from the Crystallography Open Database"}, "ground_state": {"method": "r²SCAN", "program": "our DFT code", "energy_above_hull_meV_per_atom": 0, "magnetic_order": "none"}, "notes_on_the_results": {"notes": ["VASP then ran HSE06 on three of the defect's structures and on the perfect cell, with the atoms held. Those are the states that were stable in r²SCAN or might become so, with any other spin that lay lowest in PBEsol but that neither of the two could hold, and the hybrid hasn't tested any other charge. The valence-band top is the perfect cell's highest level, moved by r²SCAN's step from its k-point to the true top, and the gap of 1.7 eV is HSE06's by our DFT code. These values leave out spin–orbit coupling, which hardly changes the ground state's gap.", "As the Fermi level rises through the gap, the defect's charge goes from 0 to −1, then −2. (0/−1) isn't settled: at a charge of 0, a further hole may well be held like the one before it, but this method can't show by how much. (−1/−2) lies 0.90 eV above the valence-band top and 0.78 eV below the conduction-band bottom. It isn't known whether the defect can turn positive.", "Counting from the valence-band top, the study from r²SCAN's energies, in the same gap, has (0/−1) not settled; (−1/−2) at 0.51 eV. That study's energy at a charge of −1 isn't plain r²SCAN's, whose self-interaction tends to spread a carrier. The trapped hole's energy is taken from its orbital, as calculated in the same structure without that carrier.", "At a charge of −2, it has 6 O at 2.06 to 2.31 Å, where In had 6 O at 2.12 to 2.24 Å. At a charge of −1, with one unpaired electron and 70% of the atoms' spin on one Cu, it has 6 O at 2.01 to 2.29 Å, where In had 6 O at 2.12 to 2.24 Å.", "At a charge of −1, HSE06 leaves a force of 0.9 eV/Å, net of any in the perfect cell, on an atom, so that state might gain up to some tenths of an eV by relaxing. With self-interaction taken out, the study in r²SCAN traps a hole 0.51 eV from the valence-band top, at a charge of −1. Methods can differ by half an eV or more on such a carrier, even on one structure."]}, "run_times": {"this_property": ["Our DFT code, r²SCAN single point (24 atoms, 36 k-points): 14 s on 4 vCPUs (AMD EPYC).", "Our DFT code, HSE06 single point with band energies (24 atoms, 54 k-points, bands at 4 k-points): 4.3 min on 16 vCPUs (AMD EPYC).", "Our DFT code, r²SCAN single point with band energies (24 atoms, 90 k-points, bands at 4 k-points): 10 s on 16 vCPUs (AMD EPYC).", "Our DFT code, r²SCAN DFPT Γ-point phonons, permittivity and Born charges with their ground state (24 atoms, 80 k-points, further k-points of its own for the field's response): 4.9 min on 16 vCPUs (AMD EPYC).", "pydefect, finite-size charge corrections, 22 runs: 2 to 5 s each on 4 vCPUs, summing to 54 s.", "Its runs, timed or not, include those on the perfect crystal, and the semilocal search for the defect's structures."]}}